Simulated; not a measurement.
{"formula": "CaPtH3", "space_group": "C2/c", "property": "spin–orbit splittings at the band edges", "method": {"name": "r²SCAN with spin–orbit coupling", "program": "dft", "known_error": "In our tests on 11 semiconductors with no atom heavier than tellurium, r²SCAN's split-off energies were typically 5% under the measured ones (in Carrier and Wei, arXiv:cond-mat/0403409), while its gaps are usually too narrow, and its spin splittings have had only one test against measurement (Sakano et al., arXiv:1205.3005)."}, "notes": ["The bands, and so the gap, were made self-consistent with spin–orbit coupling, with no atom moved.", "The crystal has an inversion, which with time reversal keeps every level twofold, so no band's spins are split.", "Coordinates of k are in the reciprocal axes of the conventional cell.", "The remaining notes are on the crystal's structure and ground state.", "The gap in r²SCAN is typically 20 to 30% too narrow, by our tests.", "With spin–orbit coupling a gap in r²SCAN is usually too narrow, so it needn't be nearer the real one than the gap without."], "structure": {"cell": {"a": 7.669, "b": 9.667, "c": 6.543, "beta": 110.87}, "sites": [["Ca", "4e", 0, 0.0909, 0.25], ["Ca", "4e", 0, 0.6617, 0.25], ["Pt", "8f", 0.1868, 0.3725, 0.3055], ["H", "8f", 0.0825, 0.1179, 0.6283], ["H", "8f", 0.1744, 0.2503, 0.122], ["H", "8f", 0.1878, 0.4862, 0.4927]], "relaxed_in": "r²SCAN", "starting_structure": "a calculated one from the Alexandria database"}, "values": {"r²SCAN_gap_without_the_coupling_eV": 1.62, "r²SCAN_gap_with_the_coupling_eV": 1.51, "valence_top_at": "zone-boundary point k = (0, 1, 0)", "conduction_bottom_at": "zone-boundary point k = (0, 1, 0)", "valence_spin_splitting_meV": 0, "valence_spin_splitting_coefficient_α_eV_Å": 0, "conduction_spin_splitting_meV": 0, "conduction_spin_splitting_coefficient_α_eV_Å": 0}, "ground_state": {"method": "r²SCAN", "program": "dft", "energy_above_hull_meV_per_atom": 0, "magnetic_order": "none"}, "notes_on_the_results": {"notes": ["Without the coupling, neither edge is a threefold level that lies clear of the other bands, so no split-off energy is given."]}, "run_times": {"this_property": ["r²SCAN+SOC single point with band energies (20 atoms, 45 k-points, with a search for the band edges over many further k-points): 14 s on 16 vCPUs (AMD EPYC)."]}}